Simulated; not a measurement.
{"formula": "Ba5Ta4O15", "space_group": "P-3m1", "property": "barrier to an ion's migration", "of": {"ion": "O", "charge": -2, "mechanism": "vacancy", "path": "the easiest"}, "method": {"name": "r²SCAN in a supercell, on paths from nudged elastic bands in the learned potential PET-MAD", "program": "The DFT code, with UPET 0.3.1 and ASE 3.30 for the paths", "known_error": "For doubly charged ions in crystals without moments we have compared only four barriers with measurements, which plain r²SCAN missed by 0.1 to 0.3 eV, three of them too low."}, "notes": ["The barrier is the least energy, above the lowest form of one isolated vacancy, at which the hops that were found join into an endless path. The energy to make the vacancy, its binding to other defects, and zero-point motion are left out.", "The supercell has 72 atoms and repeats every 10.0 Å, with the crystal's lattice held. The vacancy is made by removing O²⁻, against a uniform background charge, so no polaron goes with it.", "The potential's own values come from structures that the learned potential PET-MAD relaxed and DFT didn't. The potential was trained on r²SCAN, and has no notion of charge.", "An element's sites are numbered in the order in which the structure lists them.", "Fixed settings of the search for hops, unless a run says otherwise: BFGS relaxes the defect's forms to 0.015 eV/Å or for 150 steps, whichever comes first. A band starts with 5 to 9 images between its ends, and has springs of 1 eV/Å² and the improved tangent. FIRE moves it to 0.3 eV/Å or for 25 steps, and then, with its top image climbing and looser limits for the others, to 0.04 eV/Å or for 80 steps. A band that passes a resting place is split there. A top image that hasn't settled is then moved on its own, by BFGS. A hop is given up if its ends relax to other places, if over 0.12 eV/Å is left on its top image, or if an atom jumps over 2.2 Å between images. In a larger cell BFGS relaxes each form and saddle to 0.01 eV/Å or for 110 steps, with a saddle kept from moving along its band. Any band still running 120 minutes into the search is stopped, and so is any relaxation at 180 minutes.", "Fixed settings of DFT's correction of a hop: it takes up to 10 quasi-Newton steps, which start from the potential's force constants and move no atom over 0.2 Å. They end once the next is predicted to change the energy by under 0.02 eV, or 0.06 after the last that is allowed, and that change is added. A saddle whose first forces reach 0.15 eV/Å (rms) is also tested by a step off it, if any step is left.", "The values leave out spin–orbit coupling.", "The remaining notes are on the crystal's structure and ground state.", "In a wide-gap oxide of Ti, V, Nb, Ta, Mo or W, the gap in r²SCAN is typically 0 to 15% below the measured edge of absorption, by our tests.", "With spin–orbit coupling a gap in r²SCAN is usually too narrow, so it needn't be nearer the real one than the gap without."], "caution": "Some of these results are doubtful; see the notes after them.", "structure": {"cell": {"a": 5.8, "c": 11.85}, "sites": [["Ba", "1a", 0, 0, 0], ["Ba", "2d", "1/3", "2/3", 0.2114], ["Ba", "2d", "1/3", "2/3", 0.5681], ["Ta", "2c", 0, 0, 0.3137], ["Ta", "2d", "1/3", "2/3", 0.8962], ["O", "3e", 0.5, 0, 0], ["O", "6i", 0.1633, 0.8367, 0.3859], ["O", "6i", 0.1689, 0.8311, 0.8093]], "relaxed_in": "r²SCAN", "starting_structure": "a measured one from the Crystallography Open Database"}, "values": {"barrier_eV": 1.43, "path_crosses_the_crystal": "in the ab plane", "hops_calculated_in_DFT": [{"between": "O3 and O3", "length_Å": 2.86, "direction": "along a", "saddle_above_the_lowest_form_eV": 1.43}], "neighbours_of_the_moving_ion": {"at_the_limiting_saddle": "1 Ta at 1.83 Å and 2 Ba at 2.60 to 2.66 Å", "nearest_other_atom_there": "O at 2.68 Å", "nearest_Ta_there_had_they_not_moved": "1.55 Å", "nearest_Ta_when_it_is_on_its_lattice_site": "2 at 1.95 to 2.24 Å"}, "by_the_learned_potential_alone": {"barrier_without_size_correction_eV": 1.5, "energies_along_the_limiting_hop_without_size_correction_eV": [0.82, 1.02, 1.34, 1.5, 1.37, 1.04, 0.82], "limiting_hop_bows_by_Å": 0.3}}, "ground_state": {"method": "r²SCAN", "program": "dft", "energy_above_hull_meV_per_atom": 0, "magnetic_order": "none"}, "notes_on_the_results": {"notes": ["As the potential relaxes it in this supercell, without DFT, the vacancy is lowest at O2. It is 0.82 eV higher at O3 and 1.08 eV higher at O1.", "The path also needs 1 other kind of hop, with a lower saddle, which this calculation left to the potential.", "The barrier isn't corrected for the strain between the defect and its periodic copies, which is often worth 0.1 eV. The potential's correction, from a cell of 216 atoms (15.5 Å), wasn't applied, since its energies, on structures that it relaxed and DFT didn't, shift there against each other by up to 0.14 eV, which for an anion's vacancy may come from a change of its charge in the potential, and not from strain. By a sum over point charges, the charge's interaction with its copies makes the barrier too high by about 0.7 eV divided by the static permittivity, which wasn't calculated.", "On the potential's vacancy and saddle, r²SCAN found forces of 0.33 eV/Å (rms). Relaxing them in r²SCAN moved atoms by up to 0.04 Å. That took 1 step for the vacancy and 1 step for the saddle.", "Joining hops into one network in all three directions takes 2.16 eV, by a calculation that rests partly on structures which only the potential PET-OMat relaxed.", "In the supercell the potential has 1.50 eV for the saddle that limits its own easiest path, and on the same structures, with no atom moved, a second potential, PET-OMat, has 1.46 eV.", "The search follows a limited number of forms and hops, and can miss a lower path. Of 14 candidate hops, 8 were followed to a saddle."]}, "run_times": {"this_property": ["The learned potential PET-MAD, relaxations and nudged elastic bands for a vacancy's hops (71 atoms, at least 8 paths, minima and saddles relaxed again with 215 atoms): 18 min on 16 vCPUs (Intel Xeon).", "The learned potential PET-MAD, finite-difference Hessian to precondition DFT's steps, 2 runs (71 atoms): 63 to 70 s each on 4 vCPUs (AMD EPYC).", "r²SCAN single point, 5 runs (71 atoms, 1 k-point, charged cell): 16 to 22 s each on 4 vCPUs (AMD EPYC), summing to 97 s.", "Together these used 5.1 vCPU-hours."]}}